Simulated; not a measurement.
{"formula": "Mg2GeSe4", "space_group": "Pnma", "property": "spin–orbit splittings at the band edges", "method": {"name": "r²SCAN with spin–orbit coupling", "program": "dft", "known_error": "In our tests on 11 semiconductors with no atom heavier than tellurium, r²SCAN's split-off energies were typically 5% under the measured ones (in Carrier and Wei, arXiv:cond-mat/0403409), while its gaps are usually too narrow, and its spin splittings have had only one test against measurement (Sakano et al., arXiv:1205.3005)."}, "notes": ["The bands, and so the gap, were made self-consistent with spin–orbit coupling, with no atom moved.", "The crystal has an inversion, which with time reversal keeps every level twofold, so no band's spins are split.", "Coordinates of k are in the reciprocal axes of the conventional cell.", "The remaining notes are on the crystal's structure and ground state.", "The gap in r²SCAN is typically 20 to 30% too narrow, by our tests."], "caution": "The crystal's structure or ground state is in some doubt; see the notes after the results.", "values": {"r²SCAN_gap_without_the_coupling_eV": 1.87, "r²SCAN_gap_with_the_coupling_eV": 1.8, "valence_top_at": "Γ", "conduction_bottom_at": "near k = (0, 0, 0.33)", "valence_spin_splitting_meV": 0, "valence_spin_splitting_coefficient_α_eV_Å": 0, "conduction_spin_splitting_meV": 0, "conduction_spin_splitting_coefficient_α_eV_Å": 0}, "measured": ["Measured: band gap 2.02 eV (orthorhombic, single crystal)."], "structure": {"cell": {"a": 13.503, "b": 7.856, "c": 6.341}, "sites": [["Mg", "4a", 0, 0, 0], ["Mg", "4c", 0.2312, 0.25, 0.4968], ["Ge", "4c", 0.4116, 0.25, 0.9108], ["Se", "4c", 0.0709, 0.25, 0.748], ["Se", "4c", 0.4073, 0.25, 0.2787], ["Se", "8d", 0.168, 0.5157, 0.2458]], "relaxed_in": "r²SCAN", "starting_structure": "a calculated one from the Materials Project"}, "ground_state": {"method": "r²SCAN", "program": "dft", "energy_above_hull_meV_per_atom": 0, "magnetic_order": "none"}, "notes_on_the_results": {"notes": ["Without the coupling, neither edge is a threefold level that lies clear of the other bands, so no split-off energy is given.", "The remaining notes are on the crystal's structure and ground state.", "Learned potentials relaxed some other structures of this formula and put them higher, and DFT didn't calculate them, so one may still be lower."]}, "run_times": {"this_property": ["r²SCAN+SOC single point with band energies (28 atoms, 18 k-points, with a search for the band edges over many further k-points): 31 s on 16 vCPUs (AMD EPYC)."]}}